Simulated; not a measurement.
{"formula": "Sc5GaAl2", "space_group": "I4/mcm", "property": "plasma frequency and Fermi velocity", "method": {"name": "r²SCAN", "program": "The DFT code and BoltzTraP2 26.3.1", "known_error": "In our tests on 28 metals, its plasma frequencies missed the measured ones by 13% in the median and were mostly too high, most of all in the magnets Fe and FeSn, at 1.7 and 2.6 times the measured."}, "notes": ["BoltzTraP2 interpolated the bands from 399 irreducible k-points. The sums over the Fermi surface are at 300 K, without spin–orbit coupling. The plasma frequency is Drude's, unscreened. All electrons are taken to have one mean free path λ, which isn't calculated. Correlations that make electrons heavier are left out."], "structure": {"cell": {"a": 7.525, "c": 11.893}, "sites": [["Sc", "4c", 0, 0, 0], ["Sc", "16l", 0.1602, 0.6602, 0.154], ["Ga", "4a", 0, 0, 0.25], ["Al", "8h", 0.3675, 0.8675, 0]], "relaxed_in": "r²SCAN", "starting_structure": "a calculated one from the Alexandria database"}, "values": {"plasma_frequency_eV": 2.05, "rms_fermi_velocity_1e5_m_per_s": 1.89, "resistivity_times_mean_free_path_1e-16_ohm_m2": 24.5, "lowest_plasma_frequency_eV": 1.51, "highest_plasma_frequency_eV": 2.27, "resistivity_times_mean_free_path_along_best_axis_1e-16_ohm_m2": 20.3, "resistivity_times_mean_free_path_along_worst_axis_1e-16_ohm_m2": 41.6}, "ground_state": {"method": "r²SCAN", "program": "dft", "energy_above_hull_meV_per_atom": 65, "magnetic_order": "none"}, "notes_on_the_results": {"notes": ["The plasma frequency is 2.27 eV in the ab plane and 1.51 along c, with a root mean square of 2.05. On their own k-mesh, these sums have 0.94 states per eV and atom at the Fermi level.", "The resistivity times λ is 20.3 × 10⁻¹⁶ Ω m² in the ab plane and 41.6 along c, with a harmonic mean of 24.5."]}, "run_times": {"this_property": ["r²SCAN single point with band energies, 7 runs (16 atoms, 128 k-points): from 11 s (bands at 66 k-points) to 82 s (bands at 320 k-points) on 16 vCPUs, summing to 4.3 min.", "BoltzTraP2, band interpolation and Boltzmann transport, 4 runs (16 atoms, 11 bands): from 3 s (66 irreducible k-points) to 5 s (399 irreducible k-points) on 4 vCPUs (Intel Xeon), summing to 16 s.", "Together these used 70 vCPU-minutes."]}}